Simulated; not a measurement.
{"formula": "Nd2HgO4", "space_group": "C2/m", "property": "Bader charges", "method": {"name": "r²SCAN, with Bader's analysis of the density", "program": "our DFT code", "known_error": "In our tests on ten compounds of lanthanides with 4f in the core, our DFT code's charge on the lanthanide was 0.03 to 0.08 e higher than VASP's, and no other element's differed by more."}, "notes": ["Sites are numbered by element in the order of the structure's list, and are given only where an element's atoms differ by 0.05 e or more.", "A Bader charge is not an oxidation state: in a salt it's usually smaller, and in an alloy it also counts how the atoms share the space.", "Our own script averages the atoms' charges, and gives any maximum of the density on a bond between two like atoms of a non-metal or metalloid to those atoms.", "The values leave out spin–orbit coupling.", "The remaining notes are on the crystal's structure and ground state.", "Nd is calculated as trivalent, with its 4f electrons held in the core, so their moment and levels are left out. Its PAW file is pslibrary's, regenerated with an added f projector that was set by agreement with VASP.", "The gap in r²SCAN is usually too narrow, but the 4f levels that are left out, above all Pr's and Tb's, can really lie inside a wide gap, and make the real one narrower still.", "The ground state's values with spin–orbit coupling are our DFT code's without it, plus the changes that VASP finds in r²SCAN, since our DFT code can't add it with our PAW files that hold 4f electrons in the core."], "values": {"mean_charges_e": {"Nd": 2.2, "Hg": 0.83, "O": -1.31}, "charges_of_unlike_sites_e": {"O1": -1.4, "O2": -1.41, "O3": -1.21, "O4": -1.21}, "mean_basin_volumes_Å3": {"Nd": 16.7, "Hg": 24.5, "O": 14.8}}, "structure": {"cell": {"a": 13.905, "b": 3.819, "c": 10.279, "beta": 121.03}, "sites": [["Nd", "4i", 0.1198, 0, 0.4588], ["Nd", "4i", 0.3406, 0, 0.2007], ["Hg", "4i", 0.3852, 0, 0.8388], ["O", "4i", 0.0805, 0, 0.6541], ["O", "4i", 0.2706, 0, 0.3883], ["O", "4i", 0.2974, 0, 0.9417], ["O", "4i", 0.4632, 0, 0.7231]], "relaxed_in": "r²SCAN", "starting_structure": "a calculated one from the Materials Project"}, "ground_state": {"method": "r²SCAN", "program": "our DFT code", "energy_above_hull_meV_per_atom": 0, "magnetic_order_without_4f_moments": "none"}, "run_times": {"this_property": ["Our DFT code, r²SCAN single point with Bader charges (14 atoms, 180 k-points): 13 s on 16 vCPUs (AMD EPYC)."]}}